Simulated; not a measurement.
{"material": "amorphous La₈₈Ti₁₂ oxide", "nominal_atomic_percent": {"La": 34.38, "O": 60.94, "Ti": 4.69}, "how_its_cells_were_made": "The learned potential PET-MAD-S 1.6 cooled 6 melts of about 99 atoms (starting temperature 3500 to 4000 K) at 78 to 89 K/ps, with its pressure corrected to DFT's, to 45% of their starting temperature, and then to 300 K in a few ps. VASP, in r²SCAN+rVV10 without spin, then relaxed each glass's atoms and volume at 0 K. Springs kept the hot anions from pairing. So fast a quench leaves more disorder than a real glass has, and the composition may really crystallise or unmix.", "cell": "Number 2 of 6. One cell's values scatter about the glass's.", "atoms_in_the_cell": {"La": 34, "O": 59, "Ti": 4}, "structure": {"method": "A learned potential's quench, last relaxed in r²SCAN+rVV10 by our DFT code.", "cubic_cell_side_angstrom": 11.617, "positions_angstrom": {"La": [[2.53, 3.11, 5.38], [0.32, 1.09, 7.63], [11.32, 3.48, 2.05], [7.64, 1.81, 8.19], [0.73, 6.22, 4.58], [4.13, 0.52, 7.54], [0.82, 9.53, 9.45], [1.41, 1.45, 10.96], [10.33, 7.63, 7.42], [2.1, 9.81, 5.84], [1.43, 6.03, 11.56], [0.37, 4.46, 8.37], [0.91, 0.59, 3.57], [9.58, 7.46, 11.06], [4.86, 7.11, 11.2], [6.86, 9.11, 1.53], [7.45, 5.82, 8.88], [6.24, 10.3, 5.15], [9.89, 9.33, 3.61], [3.25, 3.31, 1.7], [7.34, 9.79, 8.88], [6.45, 4.46, 1.1], [4.11, 11.28, 2.28], [9.67, 3.87, 5.68], [9.73, 11.31, 11.44], [3.42, 6.94, 7.54], [6.0, 1.12, 11.11], [4.38, 7.14, 3.47], [8.1, 1.53, 2.53], [3.87, 3.81, 9.46], [1.27, 9.08, 1.62], [5.89, 4.49, 5.8], [9.09, 6.1, 2.63], [9.46, 3.74, 10.96]], "O": [[10.59, 2.82, 9.14], [2.01, 0.79, 5.82], [6.77, 11.41, 7.19], [0.35, 3.1, 6.35], [5.37, 2.18, 8.74], [4.27, 4.85, 0.03], [5.17, 6.02, 9.0], [5.01, 11.03, 9.55], [10.03, 1.78, 0.67], [10.56, 4.87, 3.79], [8.01, 0.15, 9.86], [7.01, 8.33, 10.68], [1.19, 3.78, 0.05], [2.18, 5.73, 9.33], [5.82, 2.24, 1.77], [1.66, 4.28, 3.36], [5.75, 6.9, 5.63], [2.11, 10.97, 8.17], [11.45, 11.61, 9.88], [2.23, 10.69, 11.34], [4.26, 10.05, 6.33], [7.82, 7.75, 7.28], [7.57, 11.37, 1.06], [11.18, 10.68, 2.12], [11.12, 5.62, 6.53], [2.04, 2.46, 8.72], [9.63, 7.63, 5.22], [4.82, 4.16, 3.62], [7.76, 4.11, 7.34], [11.07, 10.98, 5.39], [3.39, 8.49, 9.79], [7.93, 5.58, 4.78], [9.5, 1.49, 6.7], [4.76, 9.76, 0.37], [6.04, 6.8, 1.73], [3.51, 4.76, 6.81], [3.72, 1.87, 11.35], [10.02, 5.95, 9.2], [2.91, 7.23, 1.41], [5.03, 9.35, 3.18], [1.38, 1.69, 1.69], [9.76, 9.12, 9.34], [2.27, 10.39, 3.37], [0.03, 7.81, 3.13], [7.5, 8.47, 4.02], [9.07, 8.36, 1.56], [8.44, 11.26, 4.3], [5.83, 0.39, 3.66], [4.79, 2.26, 5.74], [2.72, 7.45, 5.16], [1.01, 8.3, 7.39], [8.58, 3.88, 1.88], [10.25, 1.81, 3.99], [7.27, 2.99, 10.67], [3.49, 1.69, 3.42], [0.3, 8.12, 11.29], [10.68, 5.54, 0.79], [7.86, 5.66, 11.18], [7.11, 2.72, 4.42]], "Ti": [[5.36, 2.19, 3.95], [9.71, 0.54, 5.2], [3.78, 10.1, 10.52], [7.65, 7.27, 5.41]]}}, "density": {"method": "The volume that VASP's r²SCAN+rVV10 gave after the learned potential's quench.", "known_error": "It was 4% from the measured density (root mean square) in 45 oxide glasses and dense films.", "g_per_cm3": 6.2}, "thermal_conductivity": {"method": "Calculated by the harmonic theory of Allen and Feldman, in r²SCAN+rVV10 without spin, by our plane-wave PAW DFT code. That relaxed the cell's atoms again at its volume, to 0.003 eV/Å, and found its force constants by perturbation theory, at 500 eV and Γ. They were interpolated to 4×4×4 wavevectors, with the long-ranged forces of the Born charges. A mode's diffusivity sums its couplings to the others by the heat flux, and we gave that sum's delta function a Gaussian's standard deviation of 0.83 meV, which is four spacings of the lower half of the modes. The modes have Bose–Einstein statistics, and the structure is frozen at every temperature. Anharmonicity, the long free paths of sound waves, any electrons' heat and a film's interfaces are left out.", "known_error": "It usually reads low, and it failed its check on films. For about 55 bulk oxide glasses at room temperature, it gave a median 0.8 of the measured value, and 0.65 to 1.1 for eight in ten. About a quarter of those were measured as diffusivities, which we multiplied by our own heat capacities. For 19 oxide and nitride films the median was 0.8 too, but that range was 0.5 to 1.6, and it predicted the changes between one laboratory's films no better than assuming none. In–Zn and In–Ga–Zn oxides read 0.45 to 0.75, and no oxide of Hf or Zr could be checked. Other temperatures are nearly unchecked, and the cold values can be much lower still, as Si₃N₄'s was at 100 K.", "cautions": ["Some of these results are doubtful; see the notes after them."], "at_300_k_w_per_m_k": 0.773, "along_x_y_and_z_at_300_k_w_per_m_k": [0.792, 0.778, 0.749], "by_temperature_w_per_m_k": {"100 K": 0.463, "150 K": 0.599, "200 K": 0.684, "250 K": 0.738, "300 K": 0.773, "400 K": 0.814, "500 K": 0.836, "600 K": 0.848}, "notes_on_the_results": {"cautions": ["In this cell, some interpolated modes away from Γ are imaginary, and are left out."]}}, "dielectric_response": {"method": "Perturbation theory in r²SCAN+rVV10 by our DFT code, on a shifted 2×2×2 mesh, with the ions' part from the harmonic modes at Γ. One soft mode can dominate that part in a cell.", "known_error": "These weren't themselves checked against measurements. In 356 oxide cells both constants were a median 2% above those of a method in VASP, whose static constant erred by about 25% against measured oxides. That one was 1.6 to 1.8 times too high for five of nine films with much La or Zr, and only 0.4 to 0.6 of the four highest measured constants, those of Nb₂O₅, SrTa₂O₆, LaLuO₃ and a bismuth borate.", "electronic_dielectric_constant": 4.45, "static_dielectric_constant": 30.9, "mean_born_charges_e": {"La": 4.11, "O": -2.65, "Ti": 4.11}}, "run_times": ["r²SCAN+rVV10 relaxation, perturbation theory with a field and Allen–Feldman sums in our DFT code (97 atoms): 691 s on 16 vCPUs (AMD EPYC)."]}